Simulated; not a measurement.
{"formula": "RhPd15Cu4", "space_group": "P4/mmm", "property": "plasma frequency and Fermi velocity", "method": {"name": "r²SCAN", "program": "The DFT code and BoltzTraP2 26.3.1", "known_error": "In our tests on 28 metals, its plasma frequencies missed the measured ones by 13% in the median and were mostly too high, most of all in the magnets Fe and FeSn, at 1.7 and 2.6 times the measured."}, "notes": ["BoltzTraP2 interpolated the bands from 8820 irreducible k-points. The sums over the Fermi surface are at 300 K, without spin–orbit coupling. The plasma frequency is Drude's, unscreened. All electrons are taken to have one mean free path λ, which isn't calculated. Correlations that make electrons heavier are left out.", "These are the figures of the magnetic order that is given, and can change much with that order.", "The remaining notes are on the crystal's structure and ground state.", "r²SCAN can give a metal moments that are too large, or that the real one lacks, and can choose the wrong order."], "caution": "The crystal's structure or ground state is in some doubt; see the notes after the results.", "values": {"plasma_frequency_eV": 5.17, "rms_fermi_velocity_1e5_m_per_s": 3.73, "resistivity_times_mean_free_path_1e-16_ohm_m2": 8.82, "lowest_plasma_frequency_eV": 4.71, "highest_plasma_frequency_eV": 5.39, "resistivity_times_mean_free_path_along_best_axis_1e-16_ohm_m2": 8.03, "resistivity_times_mean_free_path_along_worst_axis_1e-16_ohm_m2": 11.0, "spin_polarisation_of_current_percent": 29}, "structure": {"cell": {"a": 3.855, "c": 19.204}, "sites": [["Rh", "1a", 0, 0, 0], ["Pd", "1c", 0.5, 0.5, 0], ["Pd", "2e", 0, 0.5, 0.5], ["Pd", "2h", 0.5, 0.5, 0.2021], ["Pd", "2h", 0.5, 0.5, 0.4009], ["Pd", "4i", 0, 0.5, 0.1024], ["Pd", "4i", 0, 0.5, 0.3016], ["Cu", "2g", 0, 0, 0.2025], ["Cu", "2g", 0, 0, 0.4007]], "relaxed_in": "r²SCAN", "starting_structure": "a calculated one from the Alexandria database"}, "ground_state": {"method": "r²SCAN", "program": "dft", "energy_above_hull_meV_per_atom": 17, "magnetic_order": "ferromagnetic", "kind_of_order_is_decided_in_this_method": false}, "notes_on_the_results": {"notes": ["The plasma frequency is 5.39 eV in the ab plane and 4.71 along c, with a root mean square of 5.17.", "The resistivity times λ is 8.03 × 10⁻¹⁶ Ω m² in the ab plane and 11.0 along c, with a harmonic mean of 8.82.", "The mean plasma frequency is 4.16 eV for the majority spin and 3.07 eV for the minority spin, which add in squares. In these sums the two spins have 0.38 and 0.67 states per eV and atom, with root-mean-square velocities of 4.97 and 2.78 × 10⁵ m/s. With one relaxation time, the current's spin polarisation is 29%, in favour of the majority spin.", "The remaining notes are on the crystal's structure and ground state.", "The magnetic order is undecided, since the lowest states are too close to rank with confidence.", "The ground state leaves out spin–orbit coupling, which is strong on Rh, and can change or remove the moments, and with them the order and any gap."]}, "run_times": {"this_property": ["r²SCAN single point with band energies, 84 runs (20 atoms, 784 k-points, spin-polarised): from 92 s (bands at 205 k-points) to 5.5 min (bands at 182 k-points) on 16 vCPUs (Intel Xeon), summing to 4.2 h.", "BoltzTraP2, band interpolation and Boltzmann transport, 5 runs (20 atoms): from 16 s (37 bands, 44 irreducible k-points) to 32 s (37 bands, 1,273 irreducible k-points) on 4 vCPUs (Intel Xeon), summing to 1.9 min.", "BoltzTraP2, band interpolation and Boltzmann transport, 2 runs (20 atoms, 37 bands): 84 s (3,250 irreducible k-points) and 7.4 min (8,820 irreducible k-points) on 32 vCPUs (AMD EPYC).", "Together these used 73 vCPU-hours."]}}